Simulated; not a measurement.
{"formula": "BaY2Si2O7F2", "space_group": "P-1", "property": "point defect", "of": {"defect": "Cl on O's site", "site": ["O", "2i", 0.2942, 0.554, 0.6399]}, "method": {"name": "HSE06 supercell at one k-point, with the atoms held where r²SCAN left them after a search in PBEsol, and corrected for its size", "program": "VASP 6.6.1, with our DFT code for the band gap and the permittivities, and pydefect 0.10.1 for the correction"}, "notes": ["The study in r²SCAN has these doubts. A charge more negative than −1 would be unusual for this defect, and isn't counted. Its last electrons may be trapped on the host's atoms beside it. Whether a charge more negative than −1 is stable isn't known, since that turns on an energy that this method can't give. The hybrid ran only on its structures, so a level beside a charge of −2 isn't settled here either.", "The remaining notes are on the crystal's structure and ground state.", "The gap in r²SCAN is typically 20 to 30% too narrow, by our tests."], "caution": "Some of these results are doubtful; see the notes after them.", "structure": {"cell": {"a": 5.168, "b": 6.842, "c": 11.744, "alpha": 92.96, "beta": 102.14, "gamma": 111.48}, "sites": [["Ba", "2i", 0.094, 0.3803, 0.2497], ["Y", "2i", 0.1729, 0.2017, 0.624], ["Y", "2i", 0.3166, 0.1948, 0.9559], ["Si", "2i", 0.2722, 0.9321, 0.218], ["Si", "2i", 0.372, 0.7516, 0.5656], ["O", "2i", 0.0215, 0.2737, 0.7909], ["O", "2i", 0.1272, 0.8534, 0.5558], ["O", "2i", 0.1722, 0.0587, 0.1168], ["O", "2i", 0.2942, 0.554, 0.6399], ["O", "2i", 0.3171, 0.0689, 0.3476], ["O", "2i", 0.4253, 0.7027, 0.4395], ["O", "2i", 0.448, 0.1183, 0.7846], ["F", "2i", 0.2862, 0.8261, 0.9457], ["F", "2i", 0.346, 0.4817, 0.0705]], "relaxed_in": "r²SCAN", "starting_structure": "a measured one from the Crystallography Open Database"}, "values": {"host_band_gap_eV": 6.93, "stable_charges": [1, -1], "further_charges_may_be_stable": true, "transition_levels": [{"charges": "+1/-1", "above_valence_band_eV": 4.98, "below_conduction_band_eV": 1.95}]}, "ground_state": {"method": "r²SCAN", "program": "our DFT code", "energy_above_hull_meV_per_atom": 0, "magnetic_order": "none"}, "notes_on_the_results": {"notes": ["Charges from +1 to −3 were calculated, in a supercell of 84 atoms whose images lie 10.0 Å apart. There, at one mean-value k-point, away from Γ, VASP relaxed 20 defect structures with PBEsol, and then, with r²SCAN, the best at each charge that the defect held. A relaxation stops, often at its first step in the second functional, once it is predicted to gain under 4 meV more in the first or 8 meV in the second, and that gain is counted. One that runs out of steps may have up to 50 meV left. The size correction (after Kumagai and Oba) uses a static permittivity of 9.1 to 10.8 by axis. Of three sites it is on the one that is lowest at a charge of +1, by 0.47 and 1.51 eV in PBEsol. Its other charges were started only there, and on another site its levels may differ. Of the seven sites that O has, only three were calculated.", "VASP then ran HSE06 on five of the defect's structures and on the perfect cell, with the atoms held. Those are the states that were stable in r²SCAN or might become so, and the hybrid hasn't tested any other charge. The valence-band top is the perfect cell's highest level, moved by r²SCAN's step from its k-point to the true top, and the gap of 6.9 eV is HSE06's by our DFT code.", "As the Fermi level rises through the gap, the defect's charge seems to go from +1 to −1, then −2, then −3. (+1/−1) lies 4.98 eV above the valence-band top and 1.95 eV below the conduction-band bottom. It takes more than one electron at once (negative U), and there the charge 0 lies 0.78 eV higher. (−1/−2) isn't settled, and came out 6.81 eV above the valence-band top and 0.12 eV below the conduction-band bottom. (−2/−3) isn't settled, and came out 6.89 eV above the valence-band top and 0.04 eV below the conduction-band bottom.", "Counting from the valence-band top, the study from r²SCAN's energies, in the same gap, has (+1/−1) at 4.92 eV; (−1/−2) at 6.75 eV; (−2/−3) at 6.86 eV. Not all of that study's levels are settled.", "At a charge of +1, it has 1 Si at 2.12 Å, 1 Y at 2.66 Å and 1 Ba at 2.90 Å, where O had 1 Si at 1.62 Å, 1 Y at 2.24 Å and 1 Ba at 2.76 Å, and lies 0.4 Å off the site. At a charge of −1, it has 3 O at 2.54 to 3.01 Å, 3 F at 2.69 to 3.08 Å, 3 Y at 2.83 to 2.88 Å and 2 Ba at 2.84 to 3.08 Å, where O had 1 Si at 1.62 Å, 1 Y at 2.24 Å and 2 Ba at 2.76 to 3.01 Å (of which 1 Si is now 3.32 Å away), and lies 2.1 Å off the site, and one F atom has moved 1.2 Å away from the defect's site. At a charge of −2, with one unpaired electron and 63% of the atoms' spin on one Y, it has 3 O at 2.56 to 3.06 Å, 3 F at 2.68 to 3.07 Å, 3 Y at 2.77 to 2.92 Å and 2 Ba at 2.87 to 3.01 Å, where O had 1 Si at 1.62 Å, 1 Y at 2.24 Å and 2 Ba at 2.76 to 3.01 Å (of which 1 Si is now 3.23 Å away), and lies 2.1 Å off the site, and one F atom has moved 1.1 Å away from the defect's site. At a charge of −3, it has 2 O at 2.58 to 2.76 Å, 2 F at 2.71 to 2.79 Å, 2 Ba at 2.84 to 2.91 Å, 2 Y at 2.85 Å and 1 Si at 3.10 Å, where O had 1 Si at 1.62 Å, 1 Y at 2.24 Å and 2 Ba at 2.76 to 3.01 Å, and lies 1.9 Å off the site, and one F atom has moved 0.8 Å away from the defect's site.", "That near the conduction-band bottom, and at so high a charge, (−1/−2) and (−2/−3) may not lie in the gap at all, given the error of the correction for the cell's size.", "At a charge of −1 and −2 it has moved so far that it is really an interstitial beside a vacancy. Only the nearest neighbours are listed, so longer bonds may be left out.", "HSE06 often makes so wide a gap too narrow, by a few tenths of an eV or, in the widest, by over 2 eV, so levels may lie further from one edge or both than is given, and one just inside the true gap may be missed."], "on_the_method": {"known_error": "Twenty donors' levels were 0.13 eV from measured ones on average, but the eight deeper than 0.1 eV were 0.3 off and the worst 1.2."}}, "run_times": {"this_property": ["Our DFT code, r²SCAN single point (28 atoms, 30 k-points): 21 s on 4 vCPUs (Intel Xeon Platinum 8488C).", "Our DFT code, HSE06 single point with band energies (28 atoms, 18 k-points, bands at 1 k-point): 2.9 min on 16 vCPUs (AMD EPYC).", "Our DFT code, r²SCAN single point with band energies (28 atoms, 72 k-points, bands at 4 k-points): 14 s on 16 vCPUs (AMD EPYC).", "Our DFT code, r²SCAN DFPT Γ-point phonons, permittivity and Born charges with their ground state (28 atoms, 30 k-points, further k-points of its own for the field's response): 90 s on 16 vCPUs (AMD EPYC).", "pydefect, finite-size charge corrections, 25 runs: 2 to 4 s each on 4 vCPUs, summing to 59 s.", "Its runs, timed or not, include those on the perfect crystal, and the semilocal search for the defect's structures."]}}